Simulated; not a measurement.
{"formula": "Rb2ThI2Cl4", "space_group": "I4/mmm", "property": "band gap", "method": {"name": "HSE06, without phonons or spin–orbit coupling, but for the values that name the coupling", "program": "dft"}, "notes": ["The change that spin–orbit coupling makes to the gap is from HSE06 made self-consistent with it."], "structure": {"cell": {"a": 7.61, "c": 11.482}, "sites": [["Rb", "4d", 0, 0.5, 0.25], ["Th", "2a", 0, 0, 0], ["I", "4e", 0, 0, 0.2691], ["Cl", "8h", 0.2469, 0.2469, 0]], "relaxed_in": "r²SCAN+rVV10", "starting_structure": "a calculated one from the Alexandria database"}, "values": {"band_gap_eV": 5.04, "gap_type": "direct", "valence_top_at": "Γ", "conduction_bottom_at": "Γ", "least_direct_gap_eV": 5.04, "band_gap_with_spin_orbit_eV": 4.73, "least_direct_gap_with_spin_orbit_eV": 4.73}, "ground_state": {"method": "r²SCAN+rVV10", "program": "dft", "energy_above_hull_meV_per_atom": 60, "band_gap_eV": 4.33, "band_gap_with_spin_orbit_eV": 4.09, "magnetic_order": "none"}, "notes_on_the_results": {"on_the_method": {"known_error": "In our tests on ten ionic halides to which it gave 4 to 6 eV, HSE06 was 1.1 to 2.6 eV narrower than the measured band gap."}}, "run_times": {"this_property": ["HSE06 single point with band energies (9 atoms, 16 k-points, bands at 2 k-points): 11 s on 16 vCPUs (Intel Xeon).", "HSE06 single point (9 atoms, 16 k-points): 8 s on 16 vCPUs (Intel Xeon).", "HSE06+SOC single point (9 atoms, 16 k-points): 79 s on 16 vCPUs (Intel Xeon).", "Together these used 26 vCPU-minutes."]}}